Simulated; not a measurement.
{"formula": "RhF3", "space_group": "R-3c", "property": "point defect", "of": {"defect": "Fe on Rh's site"}, "method": {"name": "HSE06 supercell at one k-point, with the atoms held where r²SCAN left them after a search in PBEsol, and corrected for its size", "program": "VASP 6.6.1, with our DFT code for the band gap and the permittivities, and pydefect 0.10.1 for the correction", "known_error": "Twelve levels of V to Ni in five semiconductors, none an oxide or halide, lay 0.2 eV too near the valence band on average and up to 0.75."}, "notes": ["Charges from +1 to −3 were calculated, in a supercell of 64 atoms whose images lie 9.8 Å apart. There, at one mean-value k-point, away from Γ, VASP relaxed 24 defect structures with PBEsol, and then, with r²SCAN, the best at each charge that the defect held. A relaxation stops, often at its first step in the second functional, once it is predicted to gain under 4 meV more in the first or 8 meV in the second, and that gain is counted. One that runs out of steps may have up to 50 meV left. The size correction (after Kumagai and Oba) uses a static permittivity of 6.4 to 7.3 by axis.", "Where Fe has a partly filled d or f shell, its levels are less sure, since its structures and spins come from semilocal functionals, and a hybrid too can misplace such a shell.", "Only the nearest neighbours are listed, so longer bonds may be left out.", "In such a compound of Rh, HSE06's gap may be too wide as well as too narrow, and the levels' depths err with it.", "The remaining notes are on the crystal's structure and ground state.", "In our tests on compounds of Rh, Ir, Pd, Pt or Au with oxygen or a halogen, the gap in r²SCAN was typically 30 to 50% narrower than HSE06's, which may itself be too wide."], "caution": "Some of these results are doubtful; see the notes after them.", "structure": {"cell": {"a": 4.884, "c": 13.603}, "sites": [["Rh", "6b", 0, 0, 0], ["F", "18e", 0.3344, 0, 0.25]], "relaxed_in": "r²SCAN", "starting_structure": "a measured one from the Crystallography Open Database"}, "values": {"host_band_gap_eV": 3.15, "stable_charges": [0, -1], "further_charges_may_be_stable": true, "transition_levels": [{"charges": "0/-1", "above_valence_band_eV": null, "below_conduction_band_eV": null}]}, "ground_state": {"method": "r²SCAN", "program": "our DFT code", "energy_above_hull_meV_per_atom": 0, "magnetic_order": "none"}, "notes_on_the_results": {"notes": ["VASP then ran HSE06 on three of the defect's structures and on the perfect cell, with the atoms held. Those are the states that were stable in r²SCAN or might become so, with any other spin that lay lowest in PBEsol but that neither of the two could hold, and the hybrid hasn't tested any other charge. The valence-band top is the perfect cell's highest level, moved by r²SCAN's step from its k-point to the true top, and the gap of 3.1 eV is HSE06's by our DFT code.", "As the Fermi level rises through the gap, the defect's charge goes from 0 to −1. (0/−1) isn't settled: at a charge of 0, a further hole may well be held like the one before it, but this method can't show by how much. It isn't known whether the defect can turn positive.", "Counting from the valence-band top, the study from r²SCAN's energies, in the same gap, has no level in the gap.", "At a charge of −1, with four unpaired electrons and 87% of the atoms' spin on one Fe, it has 6 F at 1.97 Å, where Rh had 6 F at 1.98 Å.", "In HSE06 some of the charge is in a band at a charge of +1, so that state is left out.", "At a charge of −1, HSE06 leaves a force of 0.8 eV/Å, net of any in the perfect cell, on an atom, so that state might gain up to some tenths of an eV by relaxing.", "These further numbers aren't settled. A state at a charge of +1 isn't counted, since some of the charge is in a band. If it is counted, then by HSE06's own states, at +1, 0 and −1, (0/−1) lies 3.57 eV inside the valence band, and (+1/−1) lies 1.48 eV above the valence-band top. A level so far inside a band says little of the defect, since one of its two states is then far from the lowest at its charge. The energy of so spread a hole depends on the cell. At its one k-point, the perfect crystal's highest filled level lies 0.13 eV below the valence-band top, and the hole gains up to 0.17 eV by exchange with itself."]}, "run_times": {"this_property": ["Our DFT code, r²SCAN single point (8 atoms, 100 k-points): 7 s on 4 vCPUs (AMD EPYC).", "Our DFT code, HSE06 single point with band energies (8 atoms, 196 k-points, bands at 3 k-points): 42 s on 16 vCPUs (AMD EPYC).", "Our DFT code, r²SCAN single point with band energies (8 atoms, 6×6×6 k-mesh, bands at 4 k-points): 7 s on 4 vCPUs (AMD EPYC).", "Our DFT code, r²SCAN DFPT Γ-point phonons, permittivity and Born charges with their ground state (8 atoms, 196 k-points, further k-points of its own for the field's response): 19 s on 16 vCPUs (AMD EPYC).", "pydefect, finite-size charge corrections, 25 runs: 2 to 3 s each on 4 vCPUs, summing to 52 s.", "Its runs, timed or not, include those on the perfect crystal, and the semilocal search for the defect's structures."]}}